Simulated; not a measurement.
{"property": "adsorption energy", "adsorbate": "MoO2Cl2", "adsorbate_name": "dichlorodioxomolybdenum", "adsorbate_formula": "Cl2MoO2", "surface": "bare monoclinic ZrO₂(001)", "series": ["Adsorption of MoO2Cl2 on monoclinic ZrO₂(001), changing how the surface is ended"], "definition": "The energy of the slab with one adsorbate, less those of the relaxed clean slab and the free adsorbate, so that a negative one means binding. It has no zero-point, thermal or spin–orbit term.", "method": "Plane-wave PAW DFT, with a dipole correction and Gaussian smearing of 0.01 eV, extrapolated to none. r²SCAN+rVV10 relaxed the slabs at a cutoff of 570 eV with the Γ point. rev-vdW-DF2, RPBE-D3, HSE06-D3 and ωB97M-V are self-consistent single points on those structures, at 510 eV (570 for ωB97M-V). D3 is the dftd3 library's, with zero damping for RPBE and Becke–Johnson damping for HSE06. The free adsorbate is in a box, at Γ. The DFT code's cutoffs are the middle of a smooth edge, and its single points have its search for lower electronic states. The slab's runs have no spin, and that with the adsorbate was tested for a magnetic state.", "slab": "The slab was cut from the bulk crystal, with 4 trilayers, of which the lowest is held. Its back is bare and relaxed. Its cell has 64 O and 32 Zr, and one adsorbate on one side, which is 0.93 per nm².", "search": "The learned potential PET-MAD with D3 and another learned potential proposed poses from 208 starts and 48 further moves. DFT took a few steps in 13 trials, and went on to relax 3. The search was for the whole molecule, and didn't look for its reactions, whose products may lie much lower. Starts were put in contact, so a barrier may lie between the gas and a structure here.", "known_errors": "Against 25 measured energies of small molecules on bare MgO, TiO₂ and ZnO, r²SCAN+rVV10 passed our check. It missed them by 0.12 eV on average (20% of their mean), always binding too strongly, and changes between like cases by 0.08 eV (23%). The other methods' errors in the energies were 9% in rev-vdW-DF2, 17% in RPBE-D3, 24% in HSE06-D3 and 19% in ωB97M-V. None of those adsorbates had Cl or Mo, so this case counts as unchecked. In 76 adsorptions of molecules on silicon and, less often, its oxide and nitride, mostly weak ones, the mean differences from our values corrected to CCSD(T) were 8% (0.05 eV) for r²SCAN+rVV10, 10% for rev-vdW-DF2, 12% for ωB97M-V, 15% for RPBE-D3 and 17% for HSE06-D3. In 70 random cases, two searches that were at least as thorough as this one differed by over 0.05 eV in five (by up to 1.2 eV, or about 50%), and in a sixth only one of them found a minimum with the molecule whole. So a lower structure is missed in a few per cent or more. In 25 cases, 1.3 to 2 times the area moved the energy by 0.02 eV on average (1%), and 0.19 at most. In 27 cases on nine crystalline faces, a slab half as thick again moved it by 0.01 eV on average (1%) and 0.08 at most, but on rutile TiO₂(110) the thickness moved it by up to 0.3 eV (12%).", "notes": ["The energies here count from a higher, metastable form."], "doubts": ["Some of these results are doubtful; see the notes after them."], "adsorption_energy_eV": {"r²SCAN+rVV10": -3.52, "rev-vdW-DF2": -2.89, "RPBE-D3": -2.21, "HSE06-D3": -3.61, "ωB97M-V": -3.45}, "agreement": "The 5 functionals agree on the sign. They span 1.40 eV, or 40% of r²SCAN+rVV10's value.", "lower_product_from_another_start": {"about": "So in r²SCAN+rVV10 the whole adsorbate is at best metastable. The barrier to this wasn't calculated and may be high, and other products may lie lower.", "binding": "It is split into ClMoO2 (bonded to the surface's O and Zr) and Cl (bonded to the surface's Zr). Within the adsorbate 1 Mo–Cl bond opened. Within the slab 2 Zr–O bonds opened and 1 Zr–O bond formed.", "energy_from_the_same_zero_eV": {"r²SCAN+rVV10": -3.87, "rev-vdW-DF2": -3.24, "RPBE-D3": -2.75, "HSE06-D3": -4.0, "ωB97M-V": -3.88}}, "in_r²SCAN+rVV10": {"geometry": {"about": "A bond here is a distance within 0.4 Å of the sum of two covalent radii, or 0.3 Å with H.", "binding": "2 of its O are each bonded to 1 Zr of the surface; its Mo is bonded to 2 O of the surface; 1 of its Cl is bonded to 1 Zr of the surface. Within the slab 2 Zr–O bonds opened and 2 Zr–O bonds formed.", "bonds_to_the_surface": {"adsorbate O (which had bonds to 1 Mo) to surface Zr (which had bonds to 6 O)": {"ang": [2.11], "bond_index_ICOBI": [0.55]}, "adsorbate Mo (which had bonds to 2 Cl and 2 O) to surface O (which had bonds to 2 Zr)": {"ang": [1.93, 1.96], "bond_index_ICOBI": [0.79, 0.73]}, "adsorbate O (which had bonds to 1 Mo) to surface Zr (which had bonds to 5 O)": {"ang": [2.16], "bond_index_ICOBI": [0.48]}, "adsorbate Cl (which had bonds to 1 Mo) to surface Zr (which had bonds to 6 O)": {"ang": [2.61], "bond_index_ICOBI": [0.51]}}, "height_of_its_lowest_O_over_the_outermost_O_ang": 0.55, "its_most_changed_bonds_free_and_adsorbed_ang": {"Mo–Cl": [[2.249, 2.726], [2.249, 2.261]], "Mo–O": [[1.675, 1.793], [1.675, 1.786]]}, "largest_move_in_the_slab_but_for_H_ang": {"O": 2.38}, "shortest_distance_to_its_periodic_images_ang": 6.46}, "parts_of_the_energy_eV": {"straining_the_slab": 3.69, "straining_the_adsorbate": 3.21, "between_its_periodic_images_without_the_slab": 0.0, "joining_the_two_in_those_shapes": -10.42}, "rVV10's_term_within_the_whole_eV": -0.6, "bader_charges_e": {"net_on_the_adsorbate's_atoms": -0.42, "at_its_closest_bonds_before_and_after": {"adsorbate O (which had bonds to 1 Mo)": [-0.75, -1.06], "surface Zr (which had bonds to 5 O)": [2.61, 2.65], "adsorbate Mo (which had bonds to 2 Cl and 2 O)": [2.46, 2.7], "surface O (which had bonds to 2 Zr)": [-1.3, -1.17]}}, "dipole_of_the_free_adsorbate_debye": 1.22, "shift_of_the_vacuum_level_on_adsorption_eV": 0.81, "vibrations": {"about": "Harmonic and unscaled. The slab is fixed but for atoms bonded to the adsorbate (unless 6.5 or more times as heavy as their partner), so some modes are partly the slab's. The zero-point change is with all of it fixed. The adsorbed list has only modes with over 12% of their kinetic energy on the adsorbate, so it may lack the Mo–O stretching against the surface, in which mostly the slab's lighter atom moves. Modes against the surface are rough, and those under 100 cm⁻¹ aren't listed.", "free_per_cm": [1036, 1007, 458, 440, 344, 240, 207, 177, 117], "adsorbed_per_cm": [836, 758, 649, 622, 447, 433, 411, 396, 353, 331, 316, 301, 279, 258, 240, 213, 207, 198, 162, 143, 141, 124, 119], "change_of_zero_point_energy_on_adsorption_eV": 0.04}, "other_relaxed_structures": [{"binding": "1 of its O is bonded to 2 Zr of the surface; its Mo is bonded to 2 O of the surface; 1 of its O is bonded to 1 Zr of the surface.", "closest_bonds": ["adsorbate O (which had bonds to 1 Mo) to surface Zr (which had bonds to 5 O), 2.12 Å", "adsorbate Mo (which had bonds to 2 Cl and 2 O) to surface O (which had bonds to 2 Zr), 1.97 Å"], "energy_from_the_same_zero_eV": -3.38}], "structure": {"about": "In Å, from the slab's nearest atom, with z along the outward normal.", "cell_ang": [[10.255, 0.0, 0.0], [0.0, 10.464, 0.0], [0.0, 0.0, 31.0]], "adsorbate": ["Mo 0.68 0.73 1.66", "O -1.05 1.13 1.84", "O 1.31 2.33 1.15", "Cl -0.02 -1.88 2.04", "Cl 1.28 0.58 3.83"], "nearest_atoms_of_the_slab": ["O 0.00 0.00 0.00", "O 2.28 -0.16 0.98", "Zr 0.74 3.53 -0.48", "Zr -2.04 1.01 -0.08", "Zr 1.08 -1.84 -0.33", "O -3.38 2.21 0.74", "O 2.29 -3.17 0.63", "O -0.85 2.36 -0.92", "O -0.28 4.86 0.53", "O 1.88 2.00 -1.86", "O -0.48 -3.04 -0.98", "O 2.32 4.58 -1.33", "O -2.97 -3.35 0.73", "Zr 3.85 0.24 -0.27", "O 4.33 2.12 -0.83", "Zr -1.69 -4.45 -0.28", "O -2.60 -0.68 -1.23"]}}, "orbital_levels_from_the_vacuum_eV": {"about": "A thin slab's edges differ from a thick crystal's, and may be those of either face. An empty level within 1.2 eV of the vacuum is left out.", "r²SCAN+rVV10": {"clean_slab_over_the_whole_zone": {"highest_filled": -7.34, "lowest_empty": -3.36}, "free_adsorbate": {"highest_filled": -8.68, "lowest_empty": -4.51}, "with_the_adsorbate_on_the_mesh": {"highest_filled": -7.84, "lowest_empty": -5.15, "shares_of_those_on_the_adsorbate": [0.74, 0.82]}}, "HSE06": {"clean_slab_over_the_whole_zone": {"highest_filled": -8.05, "lowest_empty": -2.99}, "free_adsorbate": {"highest_filled": -9.54, "lowest_empty": -4.26}, "with_the_adsorbate_on_the_mesh": {"highest_filled": -8.5, "lowest_empty": -4.87, "shares_of_those_on_the_adsorbate": [0.76, 0.82]}}}, "notes_on_the_results": {"doubts": ["It counts as whole, but has 1 Mo–Cl bond stretched by over 18%, and so has gone part of the way to a reaction."]}, "runs_below": "They are those on the slab with its adsorbate, and any that ran out of memory. The references' had like inputs, and are left out with their warnings. The first steps were stopped after six on purpose, which the DFT code can call a failure.", "run_times": ["relaxations with a learned potential, and not DFT (101 atoms): 12 s on one shared H100.", "search for poses with the learned potential PET-MAD-S 1.6.0 and D3 (101 atoms): 684 s on 16 vCPUs (Intel Xeon).", "r²SCAN+rVV10 first steps from several poses in the DFT code, 4 runs (101 atoms): 113 to 430 s each on 8 vCPUs (AMD EPYC, Intel Xeon).", "r²SCAN+rVV10 relaxation, 3 runs (101 atoms): 30 to 60 s each on 8 vCPUs (AMD EPYC).", "r²SCAN+rVV10 forces at displaced structures, for vibrations, in the DFT code (101 atoms): 3,088 s on 8 vCPUs (Intel Xeon).", "r²SCAN+rVV10 single point, 3 runs (101 atoms): 149 to 378 s each on 8 vCPUs (AMD EPYC, Intel Xeon).", "rev-vdW-DF2 and RPBE single points, 2 runs (101 atoms): 51 to 54 s each on 8 vCPUs (Intel Xeon).", "HSE06 single point, 2 runs (101 atoms): 481 to 500 s each on 8 vCPUs (Intel Xeon).", "ωB97M-V single point, 2 runs (101 atoms): 2,663 to 3,686 s each on 8 vCPUs (Intel Xeon)."]}